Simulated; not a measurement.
{"material": "amorphous Nb₀.₆Zr₀.₄O₂.₃ on GaN", "family": "amorphous insulators on GaN and silicon carbide", "design": {"channel": "GaN", "host": "Nb", "guest": "Zr", "share": 0.4, "nitrogen": 0}, "what": "one periodic stack of amorphous Nb₀.₆Zr₀.₄O₂.₃ and GaN(0001), with two interfaces", "formula": "Ga120Nb18Zr12H18N120O78", "method": "Quenched from the melt with the learned potential PET-MAD, and partly relaxed in r²SCAN with the channel's inner planes held. The barriers use this stack's line-up, HSE06 edges for the channel, and dielectric-dependent PBE0 edges for the vibrating glass. The channel is two mirrored halves, whose backs are capped with hydrogen and face each other across a gap.", "check_against_measurements": {"summary": "Barriers for holes were compared with 18 photoemission values from three groups, mostly of simple oxides on GaN. A change of insulator within one group's values was 0.63 eV off, against 1.03 eV for predicting no change, but among the metal oxides alone it was hardly better than predicting no change. Barriers for electrons failed the same check (1.6 eV off, no better than no change), and oxynitrides, the interface's own dipole and the other properties are unchecked.", "properties": {"barrier for holes": {"bar": "missed, with an error in a change of 0.63 eV, where 0.5 was allowed and predicting no change gives 1.03", "least_change_taken_as_resolved": "0.65 eV"}}, "failed": {"barrier for electrons": "an error in a change of 1.63 eV, against a bar of 0.50 and 1.60 for predicting no change"}}, "known_limit": "Against 12 measured cases on GaN and SiC, ten of this method's conduction edges were within about 0.8 eV, as often high as low. MgO's was about 3 eV too low, and that of an oxide of Al and Ti 1.5 eV too high. So a change in the barrier for electrons between insulators was no better than predicting none.", "caveats": ["By our own rule, a cell is partly crystallised if its cations' strongest Bragg peak is over half a perfect crystal's. Glassy ones have 0.15 to 0.4 of it, and some lie between.", "The hybrid's gaps of these glasses can miss those of real films by about 2 eV either way. Silica's is 9.9 eV against a measured 8.9 (Afanas'ev and Stesmans, 2000), and MgO's barriers on GaN are 2.3 eV for holes and 0.1 for electrons, against a measured 1.2 and 2.8 (Supardan and colleagues, 2019)."], "quench_ps": 13.8, "partly_crystallised": false, "strongest_bragg_peak_of_the_cations": 0.33, "barriers_ev": {"electrons": 0.707, "holes": 1.315}, "r2scan_gap_at_one_k_point_ev": 2.412, "largest_force_left_ev_angstrom": 0.083, "structure_from_learned_potential": {"lattice_angstrom": [[9.567, 5.524, 0.0], [-9.567, 5.524, 0.0], [0.0, 0.0, 46.337]], "sites_fractional": [["Ga", 0.9993, 0.4987, 0.608], ["Ga", 0.1649, 0.8337, 0.6031], ["Ga", 0.0019, 0.005, 0.6049], ["Ga", 0.1719, 0.3412, 0.6071], ["Ga", 0.3321, 0.6704, 0.6053], ["Ga", 0.3324, 0.1689, 0.604], ["Ga", 0.5015, 0.5008, 0.6032], ["Ga", 0.6617, 0.8328, 0.6042], ["Ga", 0.5009, 0.0023, 0.6049], ["Ga", 0.6671, 0.3335, 0.6039], ["Ga", 0.8325, 0.6733, 0.6088], ["Ga", 0.8315, 0.1677, 0.6067], ["N", 0.1621, 0.6636, 0.5916], ["N", 0.3335, 0.0022, 0.5912], ["N", 0.1676, 0.1737, 0.5917], ["N", 0.3367, 0.5059, 0.5914], ["N", 0.4969, 0.8341, 0.5906], ["N", 0.501, 0.334, 0.5901], ["N", 0.6692, 0.6697, 0.5915], ["N", 0.8317, 0.0013, 0.5925], ["N", 0.6678, 0.1676, 0.5911], ["N", 0.835, 0.5061, 0.594], ["N", 0.9967, 0.8342, 0.5915], ["N", 0.0001, 0.3329, 0.5929], ["Ga", 0.1658, 0.6653, 0.5496], ["Ga", 0.3338, 0.0004, 0.5492], ["Ga", 0.1669, 0.1682, 0.5496], ["Ga", 0.3335, 0.5006, 0.5495], ["Ga", 0.4993, 0.8329, 0.5491], ["Ga", 0.5002, 0.3333, 0.5487], ["Ga", 0.6681, 0.6673, 0.5495], ["Ga", 0.8333, 0.0007, 0.5499], ["Ga", 0.667, 0.1664, 0.5493], ["Ga", 0.8346, 0.502, 0.5506], ["Ga", 0.9986, 0.8328, 0.5496], ["Ga", 0.0002, 0.3333, 0.5504], ["N", 0.0, 0.5, 0.5357], ["N", 0.1667, 0.8333, 0.5357], ["N", 0.0, 0.0, 0.5357], ["N", 0.1667, 0.3333, 0.5357], ["N", 0.3333, 0.6667, 0.5357], ["N", 0.3333, 0.1667, 0.5357], ["N", 0.5, 0.5, 0.5357], ["N", 0.6667, 0.8333, 0.5357], ["N", 0.5, 0.0, 0.5357], ["N", 0.6667, 0.3333, 0.5357], ["N", 0.8333, 0.6667, 0.5357], ["N", 0.8333, 0.1667, 0.5357], ["Ga", 0.0, 0.5, 0.4934], ["Ga", 0.1667, 0.8333, 0.4934], ["Ga", 0.0, 0.0, 0.4934], ["Ga", 0.1667, 0.3333, 0.4934], ["Ga", 0.3333, 0.6667, 0.4934], ["Ga", 0.3333, 0.1667, 0.4934], ["Ga", 0.5, 0.5, 0.4934], ["Ga", 0.6667, 0.8333, 0.4934], ["Ga", 0.5, 0.0, 0.4934], ["Ga", 0.6667, 0.3333, 0.4934], ["Ga", 0.8333, 0.6667, 0.4934], ["Ga", 0.8333, 0.1667, 0.4934], ["N", 0.1667, 0.6667, 0.4796], ["N", 0.3333, 1.0, 0.4796], ["N", 0.1667, 0.1667, 0.4796], ["N", 0.3333, 0.5, 0.4796], ["N", 0.5, 0.8333, 0.4796], ["N", 0.5, 0.3333, 0.4796], ["N", 0.6667, 0.6667, 0.4796], ["N", 0.8333, 1.0, 0.4796], ["N", 0.6667, 0.1667, 0.4796], ["N", 0.8333, 0.5, 0.4796], ["N", 0.0, 0.8333, 0.4796], ["N", 1.0, 0.3333, 0.4796], ["Ga", 0.1667, 0.6667, 0.4374], ["Ga", 0.3333, 1.0, 0.4374], ["Ga", 0.1667, 0.1667, 0.4374], ["Ga", 0.3333, 0.5, 0.4374], ["Ga", 0.5, 0.8333, 0.4374], ["Ga", 0.5, 0.3333, 0.4374], ["Ga", 0.6667, 0.6667, 0.4374], ["Ga", 0.8333, 1.0, 0.4374], ["Ga", 0.6667, 0.1667, 0.4374], ["Ga", 0.8333, 0.5, 0.4374], ["Ga", 0.0, 0.8333, 0.4374], ["Ga", 1.0, 0.3333, 0.4374], ["N", 0.0, 0.5, 0.4236], ["N", 0.1667, 0.8333, 0.4236], ["N", 0.0, 0.0, 0.4236], ["N", 0.1667, 0.3333, 0.4236], ["N", 0.3333, 0.6667, 0.4236], ["N", 0.3333, 0.1667, 0.4236], ["N", 0.5, 0.5, 0.4236], ["N", 0.6667, 0.8333, 0.4236], ["N", 0.5, 0.0, 0.4236], ["N", 0.6667, 0.3333, 0.4236], ["N", 0.8333, 0.6667, 0.4236], ["N", 0.8333, 0.1667, 0.4236], ["Ga", 0.0, 0.5, 0.3813], ["Ga", 0.1667, 0.8333, 0.3813], ["Ga", 0.0, 0.0, 0.3813], ["Ga", 0.1667, 0.3333, 0.3813], ["Ga", 0.3333, 0.6667, 0.3813], ["Ga", 0.3333, 0.1667, 0.3813], ["Ga", 0.5, 0.5, 0.3813], ["Ga", 0.6667, 0.8333, 0.3813], ["Ga", 0.5, 0.0, 0.3813], ["Ga", 0.6667, 0.3333, 0.3813], ["Ga", 0.8333, 0.6667, 0.3813], ["Ga", 0.8333, 0.1667, 0.3813], ["N", 0.1667, 0.6667, 0.3675], ["N", 0.3333, 1.0, 0.3675], ["N", 0.1667, 0.1667, 0.3675], ["N", 0.3333, 0.5, 0.3675], ["N", 0.5, 0.8333, 0.3675], ["N", 0.5, 0.3333, 0.3675], ["N", 0.6667, 0.6667, 0.3675], ["N", 0.8333, 1.0, 0.3675], ["N", 0.6667, 0.1667, 0.3675], ["N", 0.8333, 0.5, 0.3675], ["N", 0.0, 0.8333, 0.3675], ["N", 1.0, 0.3333, 0.3675], ["H", 0.3333, 1.0, 0.3455], ["H", 0.1667, 0.1667, 0.3455], ["H", 0.3333, 0.5, 0.3455], ["H", 0.5, 0.8333, 0.3455], ["H", 0.6667, 0.6667, 0.3455], ["H", 0.6667, 0.1667, 0.3455], ["H", 0.8333, 0.5, 0.3455], ["H", 0.0, 0.8333, 0.3455], ["H", 1.0, 0.3333, 0.3455], ["Ga", 0.0042, 0.499, 0.9998], ["Ga", 0.1612, 0.8262, 0.9972], ["Ga", 0.0009, 0.9944, 0.9999], ["Ga", 0.1686, 0.3338, 0.999], ["Ga", 0.3363, 0.6691, 0.0009], ["Ga", 0.3345, 0.1645, 0.0016], ["Ga", 0.5, 0.4996, 0.0009], ["Ga", 0.6661, 0.8329, 0.001], ["Ga", 0.5002, 0.0013, 0.0008], ["Ga", 0.6697, 0.3344, 0.9998], ["Ga", 0.8318, 0.6657, 0.0012], ["Ga", 0.8365, 0.1686, 0.0018], ["N", 0.1693, 0.6681, 0.0141], ["N", 0.3288, 0.9941, 0.0129], ["N", 0.1654, 0.1641, 0.0133], ["N", 0.3341, 0.5008, 0.0138], ["N", 0.502, 0.8359, 0.0147], ["N", 0.502, 0.3324, 0.0143], ["N", 0.6651, 0.6664, 0.0145], ["N", 0.8354, 0.9978, 0.0142], ["N", 0.6671, 0.1679, 0.0137], ["N", 0.8367, 0.5, 0.0136], ["N", 0.0003, 0.83, 0.0141], ["N", 0.0048, 0.3339, 0.0144], ["Ga", 0.167, 0.6675, 0.0557], ["Ga", 0.3319, 0.9981, 0.0555], ["Ga", 0.1659, 0.1664, 0.0557], ["Ga", 0.3331, 0.5001, 0.0559], ["Ga", 0.5003, 0.8336, 0.0563], ["Ga", 0.5007, 0.3334, 0.0562], ["Ga", 0.6664, 0.6668, 0.0563], ["Ga", 0.8339, 0.9994, 0.0561], ["Ga", 0.6667, 0.1671, 0.056], ["Ga", 0.8342, 0.5, 0.0558], ["Ga", 0.0008, 0.8331, 0.0559], ["Ga", 0.0014, 0.3341, 0.0561], ["N", 0.0, 0.5, 0.0699], ["N", 0.1667, 0.8333, 0.0699], ["N", 0.0, 0.0, 0.0699], ["N", 0.1667, 0.3333, 0.0699], ["N", 0.3333, 0.6667, 0.0699], ["N", 0.3333, 0.1667, 0.0699], ["N", 0.5, 0.5, 0.0699], ["N", 0.6667, 0.8333, 0.0699], ["N", 0.5, 0.0, 0.0699], ["N", 0.6667, 0.3333, 0.0699], ["N", 0.8333, 0.6667, 0.0699], ["N", 0.8333, 0.1667, 0.0699], ["Ga", 0.0, 0.5, 0.1121], ["Ga", 0.1667, 0.8333, 0.1121], ["Ga", 0.0, 0.0, 0.1121], ["Ga", 0.1667, 0.3333, 0.1121], ["Ga", 0.3333, 0.6667, 0.1121], ["Ga", 0.3333, 0.1667, 0.1121], ["Ga", 0.5, 0.5, 0.1121], ["Ga", 0.6667, 0.8333, 0.1121], ["Ga", 0.5, 0.0, 0.1121], ["Ga", 0.6667, 0.3333, 0.1121], ["Ga", 0.8333, 0.6667, 0.1121], ["Ga", 0.8333, 0.1667, 0.1121], ["N", 0.1667, 0.6667, 0.1259], ["N", 0.3333, 1.0, 0.1259], ["N", 0.1667, 0.1667, 0.1259], ["N", 0.3333, 0.5, 0.1259], ["N", 0.5, 0.8333, 0.1259], ["N", 0.5, 0.3333, 0.1259], ["N", 0.6667, 0.6667, 0.1259], ["N", 0.8333, 1.0, 0.1259], ["N", 0.6667, 0.1667, 0.1259], ["N", 0.8333, 0.5, 0.1259], ["N", 0.0, 0.8333, 0.1259], ["N", 1.0, 0.3333, 0.1259], ["Ga", 0.1667, 0.6667, 0.1682], ["Ga", 0.3333, 1.0, 0.1682], ["Ga", 0.1667, 0.1667, 0.1682], ["Ga", 0.3333, 0.5, 0.1682], ["Ga", 0.5, 0.8333, 0.1682], ["Ga", 0.5, 0.3333, 0.1682], ["Ga", 0.6667, 0.6667, 0.1682], ["Ga", 0.8333, 1.0, 0.1682], ["Ga", 0.6667, 0.1667, 0.1682], ["Ga", 0.8333, 0.5, 0.1682], ["Ga", 0.0, 0.8333, 0.1682], ["Ga", 1.0, 0.3333, 0.1682], ["N", 0.0, 0.5, 0.182], ["N", 0.1667, 0.8333, 0.182], ["N", 0.0, 0.0, 0.182], ["N", 0.1667, 0.3333, 0.182], ["N", 0.3333, 0.6667, 0.182], ["N", 0.3333, 0.1667, 0.182], ["N", 0.5, 0.5, 0.182], ["N", 0.6667, 0.8333, 0.182], ["N", 0.5, 0.0, 0.182], ["N", 0.6667, 0.3333, 0.182], ["N", 0.8333, 0.6667, 0.182], ["N", 0.8333, 0.1667, 0.182], ["Ga", 0.0, 0.5, 0.2242], ["Ga", 0.1667, 0.8333, 0.2242], ["Ga", 0.0, 0.0, 0.2242], ["Ga", 0.1667, 0.3333, 0.2242], ["Ga", 0.3333, 0.6667, 0.2242], ["Ga", 0.3333, 0.1667, 0.2242], ["Ga", 0.5, 0.5, 0.2242], ["Ga", 0.6667, 0.8333, 0.2242], ["Ga", 0.5, 0.0, 0.2242], ["Ga", 0.6667, 0.3333, 0.2242], ["Ga", 0.8333, 0.6667, 0.2242], ["Ga", 0.8333, 0.1667, 0.2242], ["N", 0.1667, 0.6667, 0.238], ["N", 0.3333, 1.0, 0.238], ["N", 0.1667, 0.1667, 0.238], ["N", 0.3333, 0.5, 0.238], ["N", 0.5, 0.8333, 0.238], ["N", 0.5, 0.3333, 0.238], ["N", 0.6667, 0.6667, 0.238], ["N", 0.8333, 1.0, 0.238], ["N", 0.6667, 0.1667, 0.238], ["N", 0.8333, 0.5, 0.238], ["N", 0.0, 0.8333, 0.238], ["N", 1.0, 0.3333, 0.238], ["H", 0.3333, 1.0, 0.26], ["H", 0.1667, 0.1667, 0.26], ["H", 0.3333, 0.5, 0.26], ["H", 0.5, 0.8333, 0.26], ["H", 0.6667, 0.6667, 0.26], ["H", 0.6667, 0.1667, 0.26], ["H", 0.8333, 0.5, 0.26], ["H", 0.0, 0.8333, 0.26], ["H", 1.0, 0.3333, 0.26], ["O", 0.3748, 0.9778, 0.8155], ["O", 0.8449, 0.154, 0.8581], ["Nb", 0.8138, 0.4316, 0.8598], ["Nb", 0.5146, 0.3259, 0.6628], ["O", 0.7242, 0.847, 0.696], ["Nb", 0.0993, 0.775, 0.8675], ["O", 0.2135, 0.3384, 0.9601], ["O", 0.951, 0.1568, 0.9066], ["O", 0.1367, 0.9295, 0.8445], ["O", 0.6395, 0.8601, 0.8548], ["O", 0.2293, 0.6828, 0.6987], ["Zr", 0.0292, 0.8728, 0.6676], ["O", 0.6719, 0.9748, 0.9117], ["O", 0.6135, 0.4937, 0.693], ["O", 0.5032, 0.9841, 0.6441], ["O", 0.3564, 0.701, 0.9611], ["O", 0.0264, 0.0107, 0.6438], ["O", 0.2111, 0.3991, 0.6452], ["O", 0.0488, 0.4121, 0.8461], ["Zr", 0.4503, 0.8443, 0.8373], ["O", 0.8069, 0.3446, 0.8244], ["O", 0.3479, 0.1754, 0.9616], ["O", 0.5485, 0.8613, 0.7991], ["O", 0.7263, 0.7173, 0.8017], ["O", 0.2517, 0.7683, 0.8557], ["Nb", 0.9129, 0.3217, 0.6765], ["O", 0.8384, 0.5106, 0.7794], ["Nb", 0.2, 0.9214, 0.7888], ["Nb", 0.7211, 0.8721, 0.7926], ["Zr", 0.9096, 0.2316, 0.8172], ["O", 0.0626, 0.6874, 0.906], ["O", 0.1732, 0.2887, 0.8624], ["O", 0.5061, 0.4875, 0.9611], ["Nb", 0.663, 0.4887, 0.9381], ["O", 0.5327, 0.4979, 0.6424], ["O", 0.5017, 0.9222, 0.6963], ["O", 0.6123, 0.2863, 0.7474], ["Zr", 0.9595, 0.7835, 0.9302], ["Zr", 0.8406, 0.6856, 0.766], ["O", 0.8649, 0.0327, 0.8079], ["O", 0.8755, 0.3726, 0.8913], ["O", 0.6476, 0.5543, 0.7481], ["Zr", 0.3306, 0.8571, 0.6707], ["O", 0.0065, 0.9722, 0.7036], ["Nb", 0.2422, 0.4323, 0.8315], ["Nb", 0.024, 0.3267, 0.8858], ["O", 0.7952, 0.2093, 0.7799], ["O", 0.3088, 0.6842, 0.6451], ["Nb", 0.332, 0.2985, 0.9384], ["O", 0.9276, 0.6265, 0.852], ["Nb", 0.7924, 0.9755, 0.8774], ["O", 0.1034, 0.3317, 0.7986], ["O", 0.1633, 0.8386, 0.6425], ["O", 0.965, 0.7122, 0.7319], ["Zr", 0.2115, 0.2479, 0.7747], ["Zr", 0.6381, 0.6704, 0.6726], ["Nb", 0.7155, 0.3218, 0.7816], ["O", 0.6594, 0.8534, 0.9608], ["Zr", 0.6643, 0.9774, 0.6726], ["O", 0.804, 0.3569, 0.6967], ["Nb", 0.5092, 0.872, 0.9378], ["O", 0.6879, 0.3637, 0.9598], ["O", 0.3603, 0.3384, 0.7442], ["O", 0.1046, 0.922, 0.897], ["O", 0.2237, 0.9766, 0.7506], ["O", 0.3464, 0.3919, 0.8074], ["O", 0.007, 0.8195, 0.791], ["O", 0.1523, 0.4722, 0.9072], ["O", 0.835, 0.7104, 0.6502], ["O", 0.0446, 0.5079, 0.9618], ["O", 0.8119, 0.1596, 0.6471], ["Nb", 0.1507, 0.0819, 0.8721], ["O", 0.3683, 0.7967, 0.9115], ["O", 0.554, 0.2603, 0.8048], ["O", 0.8408, 0.8743, 0.9075], ["O", 0.3406, 0.168, 0.8571], ["O", 0.424, 0.581, 0.6869], ["O", 0.4659, 0.2372, 0.6984], ["O", 0.2047, 0.9059, 0.6941], ["O", 0.3543, 0.1991, 0.6433], ["O", 0.2203, 0.1092, 0.7969], ["O", 0.99, 0.4648, 0.6474], ["O", 0.6333, 0.815, 0.6439], ["O", 0.4952, 0.9994, 0.9603], ["Nb", 0.8983, 0.018, 0.724], ["Zr", 0.1751, 0.639, 0.9347], ["O", 0.8059, 0.6629, 0.9616], ["O", 0.2163, 0.183, 0.9087], ["O", 0.0311, 0.1477, 0.749], ["O", 0.3568, 0.6203, 0.8372], ["Zr", 0.8487, 0.0173, 0.9414], ["Nb", 0.4792, 0.1519, 0.8389], ["Nb", 0.2481, 0.5316, 0.6747], ["O", 0.8539, 0.1664, 0.9633], ["O", 0.9795, 0.9584, 0.9596], ["O", 0.625, 0.3405, 0.8611], ["O", 0.089, 0.3948, 0.6967], ["Nb", 0.534, 0.3856, 0.7292], ["O", 0.2132, 0.7664, 0.7726], ["O", 0.7918, 0.873, 0.7541], ["O", 0.7979, 0.5934, 0.9102], ["Zr", 0.1658, 0.7839, 0.7308], ["O", 0.9655, 0.0084, 0.8599], ["O", 0.6533, 0.313, 0.6438], ["O", 0.5412, 0.0437, 0.8569], ["O", 0.1201, 0.7898, 0.9576], ["O", 0.5028, 0.3832, 0.9145], ["O", 0.8374, 0.1196, 0.7008]]}, "structure_after_r2scan": {"lattice_angstrom": [[9.567, 5.524, 0.0], [-9.567, 5.524, 0.0], [0.0, 0.0, 46.337]], "sites_fractional": [["Ga", 0.9986, 0.4998, 0.6079], ["Ga", 0.1641, 0.8345, 0.603], ["Ga", 0.001, 0.0069, 0.6049], ["Ga", 0.1716, 0.3433, 0.6071], ["Ga", 0.3317, 0.6724, 0.6053], ["Ga", 0.3322, 0.17, 0.6037], ["Ga", 0.5014, 0.5022, 0.6031], ["Ga", 0.6606, 0.8325, 0.6043], ["Ga", 0.5006, 0.0033, 0.6042], ["Ga", 0.6677, 0.3355, 0.6029], ["Ga", 0.8317, 0.6739, 0.6088], ["Ga", 0.8311, 0.1691, 0.6065], ["N", 0.1617, 0.6648, 0.5916], ["N", 0.3329, 0.0031, 0.591], ["N", 0.1673, 0.1752, 0.5918], ["N", 0.3364, 0.5076, 0.5915], ["N", 0.4967, 0.835, 0.5904], ["N", 0.5006, 0.3353, 0.5899], ["N", 0.669, 0.6705, 0.5914], ["N", 0.8303, 0.0019, 0.5925], ["N", 0.6678, 0.169, 0.5907], ["N", 0.8357, 0.508, 0.5935], ["N", 0.9964, 0.8362, 0.5916], ["N", 0.9998, 0.3343, 0.5928], ["Ga", 0.1656, 0.6655, 0.5496], ["Ga", 0.3337, 0.0006, 0.5491], ["Ga", 0.1667, 0.1684, 0.5496], ["Ga", 0.3334, 0.5009, 0.5495], ["Ga", 0.4992, 0.833, 0.549], ["Ga", 0.5001, 0.3335, 0.5486], ["Ga", 0.6681, 0.6674, 0.5495], ["Ga", 0.8329, 0.0006, 0.5499], ["Ga", 0.6671, 0.1666, 0.5491], ["Ga", 0.835, 0.5026, 0.5504], ["Ga", 0.9984, 0.833, 0.5497], ["Ga", 0.0001, 0.3334, 0.5504], ["N", 0.0, 0.5, 0.5357], ["N", 0.1667, 0.8333, 0.5357], ["N", 0.0, 0.0, 0.5357], ["N", 0.1667, 0.3333, 0.5357], ["N", 0.3333, 0.6667, 0.5357], ["N", 0.3333, 0.1667, 0.5357], ["N", 0.5, 0.5, 0.5357], ["N", 0.6667, 0.8333, 0.5357], ["N", 0.5, 0.0, 0.5357], ["N", 0.6667, 0.3333, 0.5357], ["N", 0.8333, 0.6667, 0.5357], ["N", 0.8333, 0.1667, 0.5357], ["Ga", 0.0, 0.5, 0.4934], ["Ga", 0.1667, 0.8333, 0.4934], ["Ga", 0.0, 0.0, 0.4934], ["Ga", 0.1667, 0.3333, 0.4934], ["Ga", 0.3333, 0.6667, 0.4934], ["Ga", 0.3333, 0.1667, 0.4934], ["Ga", 0.5, 0.5, 0.4934], ["Ga", 0.6667, 0.8333, 0.4934], ["Ga", 0.5, 0.0, 0.4934], ["Ga", 0.6667, 0.3333, 0.4934], ["Ga", 0.8333, 0.6667, 0.4934], ["Ga", 0.8333, 0.1667, 0.4934], ["N", 0.1667, 0.6667, 0.4796], ["N", 0.3333, 1.0, 0.4796], ["N", 0.1667, 0.1667, 0.4796], ["N", 0.3333, 0.5, 0.4796], ["N", 0.5, 0.8333, 0.4796], ["N", 0.5, 0.3333, 0.4796], ["N", 0.6667, 0.6667, 0.4796], ["N", 0.8333, 1.0, 0.4796], ["N", 0.6667, 0.1667, 0.4796], ["N", 0.8333, 0.5, 0.4796], ["N", 0.0, 0.8333, 0.4796], ["N", 1.0, 0.3333, 0.4796], ["Ga", 0.1667, 0.6667, 0.4374], ["Ga", 0.3333, 1.0, 0.4374], ["Ga", 0.1667, 0.1667, 0.4374], ["Ga", 0.3333, 0.5, 0.4374], ["Ga", 0.5, 0.8333, 0.4374], ["Ga", 0.5, 0.3333, 0.4374], ["Ga", 0.6667, 0.6667, 0.4374], ["Ga", 0.8333, 1.0, 0.4374], ["Ga", 0.6667, 0.1667, 0.4374], ["Ga", 0.8333, 0.5, 0.4374], ["Ga", 0.0, 0.8333, 0.4374], ["Ga", 1.0, 0.3333, 0.4374], ["N", 0.0, 0.5, 0.4236], ["N", 0.1667, 0.8333, 0.4236], ["N", 0.0, 0.0, 0.4236], ["N", 0.1667, 0.3333, 0.4236], ["N", 0.3333, 0.6667, 0.4236], ["N", 0.3333, 0.1667, 0.4236], ["N", 0.5, 0.5, 0.4236], ["N", 0.6667, 0.8333, 0.4236], ["N", 0.5, 0.0, 0.4236], ["N", 0.6667, 0.3333, 0.4236], ["N", 0.8333, 0.6667, 0.4236], ["N", 0.8333, 0.1667, 0.4236], ["Ga", 0.0, 0.5, 0.3813], ["Ga", 0.1667, 0.8333, 0.3813], ["Ga", 0.0, 0.0, 0.3813], ["Ga", 0.1667, 0.3333, 0.3813], ["Ga", 0.3333, 0.6667, 0.3813], ["Ga", 0.3333, 0.1667, 0.3813], ["Ga", 0.5, 0.5, 0.3813], ["Ga", 0.6667, 0.8333, 0.3813], ["Ga", 0.5, 0.0, 0.3813], ["Ga", 0.6667, 0.3333, 0.3813], ["Ga", 0.8333, 0.6667, 0.3813], ["Ga", 0.8333, 0.1667, 0.3813], ["N", 0.1667, 0.6667, 0.3675], ["N", 0.3333, 1.0, 0.3675], ["N", 0.1667, 0.1667, 0.3675], ["N", 0.3333, 0.5, 0.3675], ["N", 0.5, 0.8333, 0.3675], ["N", 0.5, 0.3333, 0.3675], ["N", 0.6667, 0.6667, 0.3675], ["N", 0.8333, 1.0, 0.3675], ["N", 0.6667, 0.1667, 0.3675], ["N", 0.8333, 0.5, 0.3675], ["N", 0.0, 0.8333, 0.3675], ["N", 1.0, 0.3333, 0.3675], ["H", 0.3333, 1.0, 0.3455], ["H", 0.1667, 0.1667, 0.3455], ["H", 0.3333, 0.5, 0.3455], ["H", 0.5, 0.8333, 0.3455], ["H", 0.6667, 0.6667, 0.3455], ["H", 0.6667, 0.1667, 0.3455], ["H", 0.8333, 0.5, 0.3455], ["H", 0.0, 0.8333, 0.3455], ["H", 1.0, 0.3333, 0.3455], ["Ga", 0.0045, 0.4961, 0.0002], ["Ga", 0.1604, 0.8227, 0.9974], ["Ga", 0.0001, 0.991, 0.0002], ["Ga", 0.1681, 0.3302, 0.9987], ["Ga", 0.3364, 0.6667, 0.0015], ["Ga", 0.3341, 0.1622, 0.0016], ["Ga", 0.4993, 0.4967, 0.0004], ["Ga", 0.6652, 0.8303, 0.0013], ["Ga", 0.4996, 0.999, 0.0006], ["Ga", 0.6694, 0.3322, 0.9997], ["Ga", 0.8306, 0.6627, 0.0017], ["Ga", 0.8364, 0.1658, 0.0014], ["N", 0.1692, 0.6655, 0.0143], ["N", 0.3286, 0.9918, 0.0129], ["N", 0.1653, 0.1613, 0.0133], ["N", 0.3334, 0.4975, 0.0136], ["N", 0.5017, 0.8345, 0.0148], ["N", 0.5018, 0.3303, 0.0142], ["N", 0.6636, 0.6635, 0.0146], ["N", 0.8348, 0.9951, 0.0143], ["N", 0.667, 0.1655, 0.0135], ["N", 0.8368, 0.4973, 0.0137], ["N", 0.9999, 0.827, 0.0143], ["N", 0.0044, 0.3303, 0.0144], ["Ga", 0.1669, 0.6672, 0.0559], ["Ga", 0.3319, 0.9978, 0.0555], ["Ga", 0.166, 0.1662, 0.0557], ["Ga", 0.333, 0.4994, 0.0558], ["Ga", 0.5003, 0.8337, 0.0565], ["Ga", 0.5007, 0.3333, 0.0561], ["Ga", 0.666, 0.6664, 0.0564], ["Ga", 0.8338, 0.9992, 0.0561], ["Ga", 0.6666, 0.1668, 0.0559], ["Ga", 0.8342, 0.4995, 0.0559], ["Ga", 0.0007, 0.8328, 0.056], ["Ga", 0.0014, 0.3334, 0.056], ["N", 0.0, 0.5, 0.0699], ["N", 0.1667, 0.8333, 0.0699], ["N", 0.0, 0.0, 0.0699], ["N", 0.1667, 0.3333, 0.0699], ["N", 0.3333, 0.6667, 0.0699], ["N", 0.3333, 0.1667, 0.0699], ["N", 0.5, 0.5, 0.0699], ["N", 0.6667, 0.8333, 0.0699], ["N", 0.5, 0.0, 0.0699], ["N", 0.6667, 0.3333, 0.0699], ["N", 0.8333, 0.6667, 0.0699], ["N", 0.8333, 0.1667, 0.0699], ["Ga", 0.0, 0.5, 0.1121], ["Ga", 0.1667, 0.8333, 0.1121], ["Ga", 0.0, 0.0, 0.1121], ["Ga", 0.1667, 0.3333, 0.1121], ["Ga", 0.3333, 0.6667, 0.1121], ["Ga", 0.3333, 0.1667, 0.1121], ["Ga", 0.5, 0.5, 0.1121], ["Ga", 0.6667, 0.8333, 0.1121], ["Ga", 0.5, 0.0, 0.1121], ["Ga", 0.6667, 0.3333, 0.1121], ["Ga", 0.8333, 0.6667, 0.1121], ["Ga", 0.8333, 0.1667, 0.1121], ["N", 0.1667, 0.6667, 0.1259], ["N", 0.3333, 1.0, 0.1259], ["N", 0.1667, 0.1667, 0.1259], ["N", 0.3333, 0.5, 0.1259], ["N", 0.5, 0.8333, 0.1259], ["N", 0.5, 0.3333, 0.1259], ["N", 0.6667, 0.6667, 0.1259], ["N", 0.8333, 1.0, 0.1259], ["N", 0.6667, 0.1667, 0.1259], ["N", 0.8333, 0.5, 0.1259], ["N", 0.0, 0.8333, 0.1259], ["N", 1.0, 0.3333, 0.1259], ["Ga", 0.1667, 0.6667, 0.1682], ["Ga", 0.3333, 1.0, 0.1682], ["Ga", 0.1667, 0.1667, 0.1682], ["Ga", 0.3333, 0.5, 0.1682], ["Ga", 0.5, 0.8333, 0.1682], ["Ga", 0.5, 0.3333, 0.1682], ["Ga", 0.6667, 0.6667, 0.1682], ["Ga", 0.8333, 1.0, 0.1682], ["Ga", 0.6667, 0.1667, 0.1682], ["Ga", 0.8333, 0.5, 0.1682], ["Ga", 0.0, 0.8333, 0.1682], ["Ga", 1.0, 0.3333, 0.1682], ["N", 0.0, 0.5, 0.182], ["N", 0.1667, 0.8333, 0.182], ["N", 0.0, 0.0, 0.182], ["N", 0.1667, 0.3333, 0.182], ["N", 0.3333, 0.6667, 0.182], ["N", 0.3333, 0.1667, 0.182], ["N", 0.5, 0.5, 0.182], ["N", 0.6667, 0.8333, 0.182], ["N", 0.5, 0.0, 0.182], ["N", 0.6667, 0.3333, 0.182], ["N", 0.8333, 0.6667, 0.182], ["N", 0.8333, 0.1667, 0.182], ["Ga", 0.0, 0.5, 0.2242], ["Ga", 0.1667, 0.8333, 0.2242], ["Ga", 0.0, 0.0, 0.2242], ["Ga", 0.1667, 0.3333, 0.2242], ["Ga", 0.3333, 0.6667, 0.2242], ["Ga", 0.3333, 0.1667, 0.2242], ["Ga", 0.5, 0.5, 0.2242], ["Ga", 0.6667, 0.8333, 0.2242], ["Ga", 0.5, 0.0, 0.2242], ["Ga", 0.6667, 0.3333, 0.2242], ["Ga", 0.8333, 0.6667, 0.2242], ["Ga", 0.8333, 0.1667, 0.2242], ["N", 0.1667, 0.6667, 0.238], ["N", 0.3333, 1.0, 0.238], ["N", 0.1667, 0.1667, 0.238], ["N", 0.3333, 0.5, 0.238], ["N", 0.5, 0.8333, 0.238], ["N", 0.5, 0.3333, 0.238], ["N", 0.6667, 0.6667, 0.238], ["N", 0.8333, 1.0, 0.238], ["N", 0.6667, 0.1667, 0.238], ["N", 0.8333, 0.5, 0.238], ["N", 0.0, 0.8333, 0.238], ["N", 1.0, 0.3333, 0.238], ["H", 0.3333, 1.0, 0.26], ["H", 0.1667, 0.1667, 0.26], ["H", 0.3333, 0.5, 0.26], ["H", 0.5, 0.8333, 0.26], ["H", 0.6667, 0.6667, 0.26], ["H", 0.6667, 0.1667, 0.26], ["H", 0.8333, 0.5, 0.26], ["H", 0.0, 0.8333, 0.26], ["H", 1.0, 0.3333, 0.26], ["O", 0.362, 0.9269, 0.82], ["O", 0.8136, 0.1098, 0.8562], ["Nb", 0.8432, 0.3747, 0.8573], ["Nb", 0.5151, 0.3242, 0.6619], ["O", 0.7119, 0.8438, 0.695], ["Nb", 0.0842, 0.7294, 0.8686], ["O", 0.2111, 0.3236, 0.9599], ["O", 0.953, 0.1396, 0.9067], ["O", 0.1272, 0.8858, 0.8454], ["O", 0.627, 0.8109, 0.8587], ["O", 0.2236, 0.6934, 0.6979], ["Zr", 0.0232, 0.8745, 0.6666], ["O", 0.672, 0.9605, 0.9116], ["O", 0.5882, 0.4772, 0.6936], ["O", 0.5033, 0.9884, 0.6434], ["O", 0.3584, 0.6946, 0.9617], ["O", 0.0184, 0.0151, 0.6442], ["O", 0.2061, 0.4044, 0.6452], ["O", 0.0316, 0.3628, 0.8477], ["Zr", 0.4345, 0.7912, 0.8397], ["O", 0.8204, 0.3025, 0.8187], ["O", 0.3494, 0.1667, 0.9615], ["O", 0.5376, 0.8162, 0.8025], ["O", 0.7282, 0.6807, 0.7943], ["O", 0.2302, 0.7112, 0.8582], ["Nb", 0.9076, 0.3238, 0.6762], ["O", 0.8384, 0.4411, 0.7746], ["Nb", 0.1943, 0.8964, 0.796], ["Nb", 0.7057, 0.8313, 0.79], ["Zr", 0.9046, 0.1733, 0.8161], ["O", 0.056, 0.6604, 0.9078], ["O", 0.1863, 0.2644, 0.8614], ["O", 0.5025, 0.4794, 0.9607], ["Nb", 0.6593, 0.4806, 0.9381], ["O", 0.5297, 0.4986, 0.6422], ["O", 0.4992, 0.9266, 0.6958], ["O", 0.5983, 0.2333, 0.747], ["Zr", 0.9567, 0.7702, 0.9315], ["Zr", 0.8484, 0.6214, 0.7686], ["O", 0.8549, 0.9727, 0.8089], ["O", 0.9047, 0.3527, 0.8936], ["O", 0.6621, 0.5124, 0.7474], ["Zr", 0.3298, 0.8664, 0.6702], ["O", 0.9788, 0.9352, 0.7049], ["Nb", 0.2492, 0.3828, 0.8272], ["Nb", 0.0542, 0.311, 0.8879], ["O", 0.7787, 0.1334, 0.7788], ["O", 0.3063, 0.6908, 0.6449], ["Nb", 0.3292, 0.2847, 0.9378], ["O", 0.9197, 0.5686, 0.8528], ["Nb", 0.7803, 0.9457, 0.8777], ["O", 0.1011, 0.2737, 0.7989], ["O", 0.1608, 0.8421, 0.6424], ["O", 0.9726, 0.6989, 0.7346], ["Zr", 0.2029, 0.173, 0.7715], ["Zr", 0.6242, 0.6626, 0.6732], ["Nb", 0.7057, 0.2521, 0.7799], ["O", 0.6574, 0.845, 0.9611], ["Zr", 0.6598, 0.9776, 0.6717], ["O", 0.796, 0.356, 0.6966], ["Nb", 0.5079, 0.8628, 0.9382], ["O", 0.6855, 0.3564, 0.9597], ["O", 0.3646, 0.2964, 0.7446], ["O", 0.0999, 0.8931, 0.8971], ["O", 0.1921, 0.9857, 0.7574], ["O", 0.3582, 0.3479, 0.8049], ["O", 0.013, 0.7507, 0.7962], ["O", 0.1806, 0.4605, 0.9088], ["O", 0.8329, 0.7106, 0.6498], ["O", 0.0487, 0.4957, 0.9625], ["O", 0.8101, 0.1622, 0.6468], ["Nb", 0.1508, 0.0503, 0.8723], ["O", 0.3674, 0.7841, 0.9118], ["O", 0.5541, 0.1912, 0.8059], ["O", 0.8418, 0.8602, 0.9085], ["O", 0.3469, 0.1281, 0.8603], ["O", 0.4162, 0.5869, 0.6865], ["O", 0.4796, 0.2185, 0.6955], ["O", 0.2097, 0.9243, 0.6941], ["O", 0.3522, 0.1991, 0.6429], ["O", 0.2003, 0.0705, 0.8067], ["O", 0.9881, 0.4692, 0.6476], ["O", 0.6269, 0.8112, 0.6437], ["O", 0.4962, 0.9927, 0.9601], ["Nb", 0.8802, 0.0034, 0.7231], ["Zr", 0.1782, 0.6222, 0.935], ["O", 0.8016, 0.6533, 0.9625], ["O", 0.2113, 0.1608, 0.9086], ["O", 0.0218, 0.1175, 0.7486], ["O", 0.3428, 0.5727, 0.834], ["Zr", 0.8476, 0.0078, 0.9415], ["Nb", 0.4862, 0.1078, 0.8434], ["Nb", 0.2397, 0.5377, 0.6743], ["O", 0.8531, 0.1578, 0.963], ["O", 0.9772, 0.9495, 0.9602], ["O", 0.6499, 0.2773, 0.8608], ["O", 0.0829, 0.4, 0.6965], ["Nb", 0.5367, 0.349, 0.7286], ["O", 0.2547, 0.8037, 0.7688], ["O", 0.7501, 0.8753, 0.7512], ["O", 0.7972, 0.5893, 0.9115], ["Zr", 0.1738, 0.8074, 0.7306], ["O", 0.9693, 0.9956, 0.8609], ["O", 0.6588, 0.3234, 0.6427], ["O", 0.5206, 0.9819, 0.8619], ["O", 0.1186, 0.7783, 0.9583], ["O", 0.4995, 0.3719, 0.9141], ["O", 0.8358, 0.1187, 0.6999]]}, "definitions": "The barrier for holes is the channel's valence edge less the insulator's, and that for electrons is the insulator's conduction edge less the channel's. By our own rule, the glass's valence edge passes over one filled level for every 20 anions, which in oxides usually puts it 0.2 to 0.7 eV under the highest, and with nitrogen can put it further. Its conduction edge passes over up to as many empty levels that are spread over fewer than ten atoms.", "run_times": ["r²SCAN and HSE06 on the channel's crystal (4 atoms): 11 s on 16 vCPUs (Intel Xeon).", "melt, quench and vibrations of the glass with PET-MAD, 6 runs (99 atoms): 1,714 to 1,851 s each on 4 vCPUs (AMD EPYC).", "r²SCAN relaxation of the glass in the DFT code, 6 runs (99 atoms): 218 to 491 s each on 16 vCPUs (Intel Xeon).", "levels of the glass in the DFT code, once with HSE06 and twice with dielectric-dependent PBE0, 6 runs (99 atoms): 232 to 501 s each on 16 vCPUs (AMD EPYC, Intel Xeon).", "melt and quench of the insulator on the channel with PET-MAD, 10 runs (276 atoms): 976 to 2,521 s each on 16 vCPUs (AMD EPYC, Intel Xeon).", "r²SCAN relaxation of the stack in the DFT code, 10 runs (366 atoms): 465 to 1,116 s each on 16 vCPUs (Intel Xeon)."]}